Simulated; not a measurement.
{"formula": "K2HfSi3O9", "space_group": "P6_3/m", "property": "electric field gradients and quadrupole couplings", "method": {"name": "r²SCAN", "program": "dft", "known_error": "In our tests on 74 crystals, 83 quadrupole couplings of various elements lay typically 10% from the measured ones, and within 25% four times in five, though small ones can be far off."}, "notes": ["The gradients are for atoms at rest. Vzz is the tensor's principal value of largest size. A coupling is the size of eQVzz/h, for the isotope's tabulated quadrupole moment Q (Stone, IAEA, INDC(NDS)-0833, 2021). A site's number counts its element's sites in the structure's order.", "Spin–orbit coupling is left out, which can move the gradients at and beside Hf. In our tests it moved some heavy elements' by next to nothing, and Bi's in Bi₂Se₃ by over half.", "The remaining notes are on the crystal's structure and ground state.", "The gap in r²SCAN is typically 20 to 30% too narrow, by our tests."], "caution": "Some of these results are doubtful; see the notes after them.", "structure": {"cell": {"a": 6.914, "c": 10.197}, "sites": [["K", "4f", "1/3", "2/3", 0.0549], ["Hf", "2b", 0, 0, 0], ["Si", "6h", 0.385, 0.1246, 0.25], ["O", "6h", 0.4845, 0.3962, 0.25], ["O", "12i", 0.0168, 0.7628, 0.6161]], "relaxed_in": "r²SCAN", "starting_structure": "a calculated one from the Open Quantum Materials Database"}, "values": {"sites": {"K": {"Vzz_1e21_V_per_m2": 2.82, "asymmetry": 0.0, "Vzz_axis": "along c", "isotope": "39K", "quadrupole_coupling_size_MHz": 4.12, "highest_NQR_line_MHz": 2.06}, "Hf": {"Vzz_1e21_V_per_m2": -3.33, "asymmetry": 0.0, "isotope": "177Hf", "quadrupole_coupling_size_MHz": 271, "highest_NQR_line_MHz": 58.1}, "Si": {"Vzz_1e21_V_per_m2": 3.2, "asymmetry": 0.96}, "O1": {"Vzz_1e21_V_per_m2": 7.59, "asymmetry": 0.38, "isotope": "17O", "quadrupole_coupling_size_MHz": 4.7, "highest_NQR_line_MHz": 1.37}, "O2": {"Vzz_1e21_V_per_m2": 4.96, "asymmetry": 0.12, "isotope": "17O", "quadrupole_coupling_size_MHz": 3.07, "highest_NQR_line_MHz": 0.918}}}, "ground_state": {"method": "r²SCAN", "program": "dft", "energy_above_hull_meV_per_atom": 0, "magnetic_order": "none"}, "notes_on_the_results": {"notes": ["Where the asymmetry is near 1, Vzz's sign and axis say little."]}, "run_times": {"this_property": ["r²SCAN single point with electric field gradients (30 atoms, 144 k-points): 11 s on 16 vCPUs (Intel Xeon)."]}}